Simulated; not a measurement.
{"material": "amorphous SiO₂/largely crystalline HfO₂ with an oxide layer of Tb", "family": "dipole layers between amorphous silica and largely crystalline hafnia", "design": {"dopant": "Tb", "codopant": null, "share": 50}, "added_cations_1e14_per_cm2": {"Tb": 7.26}, "method": "Learned potentials made this structure. NEP89 quenched the two films, and PET-MAD relaxed them, and then, with every mass set to 25 u, melted the middle of the stack at 5000 K, held it at 3200 K for 4.5 ps, cooled it to 1400 K in 9 ps and then to 100 K, and relaxed it. r²SCAN in our DFT code at 500 eV (PAW, Γ point, dipole correction) then relaxed it for up to 12 steps, towards 0.12 eV/Å. Atoms tagged 0 stayed where the potentials put them, and those tagged 2 moved as one body. The undoped stacks' and crystalline oxides' values were calculated beforehand in our DFT code, with the same PAW files. A threshold shift is the vacuum step of a blank, which is the same stack with a layer of HfO₂, less this stack's. The learned potential is poor for open 4f shells, so it melted Y in place of Tb, and only the DFT relaxation tells the two apart. There Tb is trivalent, with its 4f electrons held in the core, so their levels are left out of the gap.", "check_against_measurements": "This method missed its check: for six elements, differences between mean shifts were 0.32 V off, where 0.25 was allowed and predicting no change gives 0.44. That supports a large change's direction, and not its size. The other quantities are unchecked. No measured shift was compared for Tb.", "limits": "There is no silicon channel, gate metal or fixed charge, and the layer was put at the interface by hand. The potentials have no explicit long-range electrostatics. PET-MAD's energies favour large dipoles more than r²SCAN's do, so it probably exaggerates differences between layers. The slab's free faces can set its gap. The melt's height is fixed by an assumed volume for each oxide, which the added thickness mostly repeats.", "note": "This is one small glass. Its step scatters from glass to glass by 0.6 to 1.2 V, depending on the layer, so only the mean of many is a prediction. A state's shares are as our DFT code divides it among the atoms, and another division would give other shares.", "caution": "Some of these results are doubtful; see the notes after them.", "zero_of_the_shifts": "The blank only adds HfO₂ to HfO₂, which should shift nothing, yet its vacuum step lies 0.26 ± 0.05 V from that of the stack with no layer, for an unknown cause. So the zero of these shifts is unsure by about that much, and those from the blank were mostly more negative than the measured ones.", "threshold_shift_of_all_cells_V": {"mean": -0.387, "standard_error": 0.08, "cells": 128, "mean_from_the_stack_with_no_layer": -0.123}, "r2SCAN": {"vacuum_step_hafnia_less_silica_eV": -0.909, "slab_gap_eV": 4.052, "highest_filled_state_shares": {"Si": 0.01, "O": 0.94, "Hf": 0.04, "Tb": 0.01}, "lowest_empty_state_shares": {"Si": 0.02, "O": 0.57, "Hf": 0.3, "Tb": 0.11}, "threshold_shift_V": -1.183, "largest_force_left_eV_per_angstrom": 0.099, "dopants": {"Tb": {"effective_coordination_number": 4.82, "oxygen_bond_angstrom": 2.274, "share_of_its_oxygens_on_Si": 0.48, "share_of_its_oxygens_on_Hf": 0.55}}, "Si_O_Si_bridges": 41, "oxygens_on_one_Si": 14, "O_O_bonds": 0}, "structure_from_the_learned_potentials": {"cell_angstrom": [10.5, 10.5, 29.0], "elements": "Si O Si Si Si O O O O Si O O Si O O O O O Si O O Si O O Si Si O Si O Si O O O O Si O O Si O Si O O O Si Si O Si Si Si O Si O O O Si O O O O O O O O Si O O O O O Si O O O Hf Hf Hf Hf Hf Hf O Hf O Hf O O O O O Hf Hf O O O O Hf O O O Hf O O O O O Hf O O O O Hf Hf Hf Hf O O O O O O O O Hf O Hf O O O Hf O O O O Hf O O O O Hf O Hf O O Hf O O Tb O Tb O O Tb Tb O O O O O O Tb O Tb O Tb Tb", "tags": "11110110001110111110001100100110001001000111100100111100011001000011011112122121111121212221122221111212121121221211221111211221112211222222122211111111111111111111", "positions_angstrom": [[9.941, 8.439, 11.527], [9.534, 10.005, 11.803], [7.164, 7.537, 12.044], [2.325, 7.314, 9.386], [8.864, 7.868, 6.257], [10.088, 1.991, 11.756], [1.708, 5.993, 10.138], [5.533, 2.681, 6.594], [7.373, 4.471, 5.954], [2.384, 2.802, 8.81], [1.782, 0.083, 11.915], [9.18, 3.87, 10.26], [4.868, 3.594, 11.015], [10.433, 10.126, 8.485], [4.402, 10.325, 10.763], [8.727, 1.083, 9.726], [9.659, 7.98, 9.986], [2.97, 1.466, 9.477], [8.218, 7.475, 9.348], [9.747, 3.645, 5.306], [7.304, 3.575, 8.399], [9.928, 2.061, 5.686], [6.947, 6.103, 12.743], [0.706, 8.023, 12.403], [4.35, 5.27, 8.714], [6.373, 3.944, 7.105], [2.573, 8.553, 10.357], [0.784, 9.171, 7.473], [3.167, 4.187, 8.595], [2.209, 5.05, 11.391], [0.728, 4.384, 11.855], [6.188, 0.344, 5.576], [8.029, 0.079, 7.421], [1.421, 7.861, 8.159], [0.042, 3.252, 10.862], [2.064, 2.247, 7.347], [4.922, 0.519, 7.928], [3.176, 1.803, 14.675], [10.311, 8.581, 6.336], [8.949, 4.845, 6.087], [3.718, 6.763, 8.794], [3.478, 8.876, 12.887], [6.419, 8.614, 13.001], [8.517, 4.502, 8.939], [4.48, 0.943, 9.51], [1.906, 10.106, 6.79], [2.13, 1.106, 6.213], [8.878, 0.958, 11.336], [5.07, 1.144, 6.428], [5.334, 5.141, 7.446], [4.63, 1.241, 17.251], [4.432, 2.831, 17.625], [5.268, 2.232, 10.124], [7.993, 5.901, 9.506], [7.746, 10.481, 5.815], [3.649, 1.097, 5.63], [9.071, 6.394, 5.582], [5.192, 4.892, 10.055], [5.673, 3.538, 12.364], [9.815, 1.931, 7.315], [0.899, 1.515, 5.215], [3.673, 8.253, 19.114], [9.45, 4.824, 7.644], [9.256, 0.728, 8.254], [8.181, 7.773, 7.742], [7.981, 8.925, 5.376], [3.211, 3.778, 11.186], [7.531, 1.248, 12.118], [8.751, 1.072, 5.098], [2.971, 9.629, 11.507], [7.093, 8.0, 10.447], [1.004, 3.049, 9.614], [8.811, 6.505, 20.258], [7.037, 9.27, 23.473], [2.482, 7.321, 13.877], [8.787, 6.686, 22.374], [5.285, 1.434, 22.371], [3.414, 5.896, 19.719], [5.285, 6.684, 22.375], [8.704, 6.535, 15.408], [6.865, 5.143, 19.828], [3.994, 6.035, 17.837], [8.083, 4.866, 16.832], [6.412, 4.798, 15.483], [1.784, 0.065, 23.842], [6.817, 6.074, 17.976], [0.04, 5.278, 21.894], [10.428, 7.438, 17.934], [0.036, 9.273, 23.473], [1.785, 6.684, 22.378], [0.032, 0.027, 21.889], [2.003, 1.414, 20.258], [1.617, 6.705, 20.252], [3.534, 0.022, 21.887], [0.036, 4.021, 23.475], [7.037, 2.547, 22.083], [1.783, 2.871, 23.899], [5.319, 1.294, 20.26], [7.86, 0.963, 16.223], [8.213, 2.887, 16.304], [3.022, 3.354, 15.122], [8.787, 8.122, 23.9], [9.24, 3.817, 14.065], [5.285, 0.063, 23.844], [7.175, 0.21, 19.584], [0.037, 7.803, 22.083], [9.544, 0.76, 15.147], [3.61, 0.635, 18.385], [8.784, 0.064, 23.848], [5.453, 7.698, 18.183], [8.787, 1.435, 22.373], [3.536, 9.27, 23.472], [10.256, 0.651, 19.323], [1.786, 8.124, 23.902], [4.021, 0.928, 15.814], [1.128, 9.547, 19.468], [7.038, 0.02, 21.888], [3.535, 7.797, 22.086], [5.362, 6.59, 20.237], [6.345, 9.032, 19.289], [8.658, 0.385, 18.001], [3.019, 9.936, 19.851], [0.035, 2.555, 22.08], [3.757, 2.613, 19.602], [8.288, 4.149, 18.779], [7.037, 7.797, 22.084], [8.783, 5.313, 23.845], [0.041, 6.928, 16.08], [9.024, 9.446, 19.921], [6.619, 1.222, 14.661], [5.286, 2.871, 23.898], [3.532, 5.27, 21.892], [10.243, 7.908, 19.807], [2.378, 4.141, 19.369], [7.033, 5.271, 21.89], [3.535, 2.548, 22.084], [5.284, 5.312, 23.847], [3.534, 4.019, 23.475], [8.787, 2.872, 23.901], [1.783, 1.436, 22.37], [6.162, 0.806, 17.562], [5.286, 8.122, 23.898], [7.036, 4.019, 23.473], [1.786, 5.314, 23.854], [0.224, 2.266, 18.094], [0.054, 4.174, 19.121], [5.897, 8.326, 16.406], [4.267, 4.681, 16.185], [0.965, 5.924, 14.568], [1.082, 8.443, 15.105], [9.729, 5.666, 13.274], [6.167, 7.053, 14.736], [3.941, 1.426, 13.332], [8.799, 7.609, 12.361], [1.605, 1.34, 14.765], [8.783, 1.55, 20.306], [4.002, 6.592, 14.921], [10.197, 4.875, 16.952], [0.618, 10.236, 13.752], [2.819, 6.0, 12.479], [5.656, 0.256, 12.905], [5.116, 4.098, 19.884], [0.056, 2.725, 15.726], [7.134, 3.219, 13.854]]}, "structure_after_r2SCAN": {"cell_angstrom": [10.5, 10.5, 29.0], "elements": "Si O Si Si Si O O O O Si O O Si O O O O O Si O O Si O O Si Si O Si O Si O O O O Si O O Si O Si O O O Si Si O Si Si Si O Si O O O Si O O O O O O O O Si O O O O O Si O O O Hf Hf Hf Hf Hf Hf O Hf O Hf O O O O O Hf Hf O O O O Hf O O O Hf O O O O O Hf O O O O Hf Hf Hf Hf O O O O O O O O Hf O Hf O O O Hf O O O O Hf O O O O Hf O Hf O O Hf O O Tb O Tb O O Tb Tb O O O O O O Tb O Tb O Tb Tb", "tags": "11110110001110111110001100100110001001000111100100111100011001000011011112122121111121212221122221111212121121221211221111211221112211222222122211111111111111111111", "positions_angstrom": [[9.972, 8.54, 11.45], [9.642, 10.117, 11.673], [7.188, 7.634, 11.998], [2.345, 7.344, 9.38], [8.864, 7.868, 6.257], [10.094, 2.076, 11.773], [1.715, 6.04, 10.139], [5.533, 2.681, 6.594], [7.373, 4.471, 5.954], [2.384, 2.802, 8.81], [1.823, 0.189, 11.759], [9.215, 3.94, 10.266], [4.885, 3.638, 10.994], [10.433, 10.126, 8.485], [4.471, 10.382, 10.724], [8.742, 1.174, 9.694], [9.659, 7.972, 9.955], [2.996, 1.486, 9.476], [8.214, 7.477, 9.331], [9.747, 3.645, 5.306], [7.304, 3.575, 8.399], [9.928, 2.061, 5.686], [7.112, 6.183, 12.702], [0.732, 8.037, 12.282], [4.35, 5.27, 8.714], [6.373, 3.944, 7.105], [2.646, 8.606, 10.303], [0.784, 9.171, 7.473], [3.167, 4.187, 8.595], [2.26, 5.109, 11.383], [0.786, 4.446, 11.846], [6.188, 0.344, 5.576], [8.029, 0.079, 7.421], [1.421, 7.861, 8.159], [0.075, 3.32, 10.87], [2.064, 2.247, 7.347], [4.922, 0.519, 7.928], [3.223, 2.05, 14.56], [10.311, 8.581, 6.336], [8.949, 4.845, 6.087], [3.718, 6.763, 8.794], [3.505, 9.044, 12.824], [6.384, 8.69, 12.921], [8.511, 4.513, 8.938], [4.515, 0.992, 9.49], [1.906, 10.106, 6.79], [2.13, 1.106, 6.213], [8.903, 1.039, 11.3], [5.07, 1.144, 6.428], [5.334, 5.141, 7.446], [4.767, 1.598, 17.112], [4.603, 3.197, 17.456], [5.283, 2.3, 10.078], [7.966, 5.909, 9.494], [7.746, 10.481, 5.815], [3.649, 1.097, 5.63], [9.071, 6.394, 5.582], [5.204, 4.938, 10.048], [5.708, 3.608, 12.324], [9.815, 1.931, 7.315], [0.899, 1.515, 5.215], [3.836, 8.729, 18.885], [9.45, 4.824, 7.644], [9.256, 0.728, 8.254], [8.181, 7.773, 7.742], [7.981, 8.925, 5.376], [3.234, 3.82, 11.178], [7.545, 1.266, 12.059], [8.751, 1.072, 5.098], [3.026, 9.731, 11.412], [7.094, 8.044, 10.396], [1.009, 3.057, 9.614], [8.916, 6.958, 20.057], [7.178, 9.793, 23.274], [2.57, 7.474, 13.778], [8.928, 7.209, 22.176], [5.425, 1.957, 22.173], [3.564, 6.337, 19.508], [5.426, 7.206, 22.177], [8.78, 6.781, 15.279], [7.0, 5.637, 19.646], [4.17, 6.48, 17.637], [8.187, 5.126, 16.712], [6.479, 5.021, 15.409], [1.925, 0.588, 23.644], [6.96, 6.498, 17.755], [0.181, 5.8, 21.696], [10.578, 7.82, 17.752], [0.177, 9.796, 23.275], [1.926, 7.207, 22.18], [0.173, 0.549, 21.691], [2.11, 1.889, 20.07], [1.791, 7.206, 20.068], [3.674, 0.544, 21.689], [0.177, 4.543, 23.277], [7.178, 3.07, 21.885], [1.924, 3.394, 23.701], [5.468, 1.8, 20.072], [7.984, 1.219, 16.092], [8.339, 3.152, 16.176], [3.01, 3.597, 15.012], [8.928, 8.644, 23.702], [9.356, 4.049, 13.96], [5.426, 0.586, 23.646], [7.32, 0.66, 19.423], [0.178, 8.326, 21.885], [9.623, 0.993, 14.983], [3.729, 1.056, 18.251], [8.924, 0.586, 23.65], [5.619, 8.163, 18.004], [8.928, 1.958, 22.175], [3.677, 9.793, 23.274], [10.412, 1.015, 19.205], [1.926, 8.647, 23.704], [4.141, 1.238, 15.691], [1.289, 9.94, 19.312], [7.178, 0.543, 21.69], [3.676, 8.319, 21.888], [5.502, 7.08, 20.03], [6.516, 9.472, 19.136], [8.798, 0.758, 17.867], [3.16, 10.348, 19.698], [0.176, 3.077, 21.882], [3.891, 3.068, 19.422], [8.36, 4.521, 18.649], [7.178, 8.32, 21.886], [8.924, 5.835, 23.647], [0.118, 7.167, 15.95], [9.205, 9.865, 19.783], [6.676, 1.507, 14.59], [5.427, 3.394, 23.699], [3.673, 5.792, 21.694], [10.407, 8.297, 19.617], [2.506, 4.596, 19.131], [7.174, 5.794, 21.691], [3.676, 3.07, 21.886], [5.424, 5.835, 23.649], [3.675, 4.542, 23.277], [8.928, 3.394, 23.703], [1.924, 1.959, 22.171], [6.289, 1.167, 17.438], [5.427, 8.645, 23.7], [7.177, 4.541, 23.275], [1.926, 5.836, 23.656], [0.363, 2.591, 17.895], [0.17, 4.436, 19.006], [6.081, 8.796, 16.221], [4.31, 4.983, 16.049], [1.064, 6.099, 14.491], [1.173, 8.638, 14.944], [9.817, 5.902, 13.141], [6.34, 7.288, 14.727], [3.929, 1.628, 13.2], [8.796, 7.857, 12.354], [1.686, 1.515, 14.684], [8.953, 2.031, 20.111], [4.136, 6.865, 14.806], [10.296, 5.183, 16.855], [0.694, 10.43, 13.644], [2.905, 6.088, 12.426], [5.677, 0.409, 12.949], [5.208, 4.6, 19.686], [0.198, 3.002, 15.578], [7.224, 3.5, 13.797]]}, "notes_on_the_results": {"known_limit": "Where our DFT code holds a lanthanide's 4f shell in the core, it uses pslibrary's PAW files with an added f projector. That projector was set by agreement with VASP, so a repeat in VASP isn't wholly independent. "}, "run_times": ["melt and quench of 2 cells with the learned potential PET-MAD, 64 runs (164 atoms): 2,140 to 5,360 s each on 4 vCPUs (AMD EPYC, Intel Xeon).", "r²SCAN relaxation in our DFT code, 128 runs (164 atoms): 125 to 1,209 s each on 16 vCPUs (AMD EPYC, Intel Xeon).", "HSE06 single point in our DFT code, 4 runs (164 atoms): 485 to 1,834 s each on 16 vCPUs (AMD EPYC, Intel Xeon)."]}